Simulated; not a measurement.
{"material": "amorphous La₂Ti₂O₇ on InGaAs₂", "family": "amorphous insulators on silicon, germanium and other cubic channels", "design": {"channel": "InGaAs2", "host": "Ti", "guest": "La", "share": 0.5, "nitrogen": 0}, "what": "one periodic stack of amorphous La₂Ti₂O₇ and InGaAs₂(001), with two interfaces", "formula": "Ga24In24La24Ti24As40O96", "method": "A stack is periodic, with two abrupt interfaces on InGaAs₂(001), and has no native oxide, interlayer, hydrogen or fixed charge. Both of the channel's faces end in Ga and In. The insulator has just enough extra anions to take the electrons of the faces' cut bonds. The channel is an unstrained, ordered cell of eight atoms, and not a random alloy. The insulator was melted and quenched between the faces by the learned potential PET-MAD, with every mass set to 25 u, under restraints that keep the channel whole, its back bonds free of anions, the anions apart and the film unpolarised. Then r²SCAN relaxed it for up to about eight steps at one k-point, with the channel's inner planes held, and lined up the two sides by the potentials at their atoms. The insulator's edges are medians over 6 cells of the glass alone, which PET-MAD quenched and r²SCAN relaxed. They are from PBE0 with 1/ε∞ of exact exchange, in one snapshot of PET-MAD's zero-point and 300 K vibrations. The channel's edges are HSE06's at r²SCAN's lattice, with the valence edge raised as spin–orbit coupling raises r²SCAN's. The code is our DFT code, but for the channel's lattice and spin–orbit shift and the glass's ε∞, which are VASP's.", "check_against_measurements": {"summary": "This method failed its check, against internal photoemission from one group on 12 channels and photoemission from seven groups on silicon. Between channels, a change in the insulator's conduction edge over the channel's valence edge was 0.68 eV off (root mean square), where 0.5 was allowed and predicting no change gives 0.70. A change of insulator was 0.69 eV off for electrons, against 0.64, and 0.87 for holes, against 0.92. Without silica, both were about twice as far off as predicting no change. Against internal photoemission, the conduction edges of insulators other than silica lay 0.5 eV too low on silicon, on average, and 0.5 eV too high on germanium. Barriers for holes were 0.7 eV too high on average, and Al₂O₃'s and HfO₂'s on silicon 0.9 to 2.3 eV too high. Nine of the alloy channels weren't compared, SiGe among them. The channel's gap, which the barrier for electrons subtracts, is unchecked, as are the density, the permittivity and the bonds.", "properties": {}}, "caveats": ["The potential feels no long-range field, and it sets where the ions near the interface end up, and so the interface's dipole. Melting eight pairs again in r²SCAN moved their mean barriers by up to 0.7 eV, and the standard errors leave that out.", "A stack has a gap if r²SCAN gives it over 0.3 eV at its one k-point. The others are averaged in, and the mean is unsound if they are the majority.", "By our own rule, a cell is partly crystallised if its cations' strongest Bragg peak is over half a perfect crystal's. Glassy ones have 0.15 to 0.4 of it, and some lie between.", "The hybrid's gaps of these glasses can miss those of real films by about 2 eV either way. Silica's is 9.9 eV against a measured 8.9 (Afanas'ev and Stesmans, 2000)."], "this_stack": {"electron_barrier_ev": 2.154, "hole_barrier_ev": 2.411, "r2scan_gap_at_one_k_point_ev": 1.62}, "mean_of_all_stacks": {"electron_barrier_ev": 2.13, "hole_barrier_ev": 2.436, "percent_with_a_gap": 100.0}, "partly_crystallised": false, "strongest_bragg_peak_of_the_cations": 0.275, "mean_atom_of_the_channel_faces": {"bonds_to_insulator_anions": 2.125, "bonds_to_insulator_cations": 0.188, "bonds_along_the_face": 0.0, "share_with_under_four_bonds": 0.0}, "largest_force_left_ev_angstrom": 0.036, "quench_ps": 14.1, "structure_from_learned_potential": {"lattice_angstrom": [[11.782, 0.0, 0.0], [0.0, 11.782, 0.0], [0.0, 0.0, 31.963]], "sites_fractional": [["Ga", 0.9928, 0.9973, 0.4525], ["In", 0.2934, 0.2654, 0.465], ["Ga", 0.0086, 0.4979, 0.4599], ["In", 0.2108, 0.719, 0.4512], ["Ga", 0.5165, 0.0212, 0.4556], ["In", 0.7389, 0.2444, 0.4585], ["Ga", 0.4851, 0.492, 0.4626], ["In", 0.7825, 0.7844, 0.4631], ["As", 0.1251, 0.3651, 0.4182], ["As", 0.3887, 0.1313, 0.4115], ["As", 0.1111, 0.8764, 0.4084], ["As", 0.3863, 0.6283, 0.4158], ["As", 0.6127, 0.3826, 0.4159], ["As", 0.8863, 0.137, 0.4121], ["As", 0.6185, 0.8725, 0.4165], ["As", 0.8867, 0.6285, 0.4174], ["Ga", 0.0061, 0.2554, 0.3681], ["In", 0.2524, 0.0038, 0.3669], ["Ga", 0.9951, 0.7461, 0.3664], ["In", 0.2503, 0.4974, 0.3696], ["Ga", 0.504, 0.2561, 0.3672], ["In", 0.7498, 0.0014, 0.3691], ["Ga", 0.5024, 0.7526, 0.369], ["In", 0.7517, 0.5051, 0.3699], ["As", 0.1151, 0.125, 0.3225], ["As", 0.385, 0.375, 0.3225], ["As", 0.1151, 0.625, 0.3225], ["As", 0.385, 0.875, 0.3225], ["As", 0.6151, 0.125, 0.3225], ["As", 0.885, 0.375, 0.3225], ["As", 0.6151, 0.625, 0.3225], ["As", 0.885, 0.875, 0.3225], ["Ga", 0.0, 0.0, 0.2764], ["In", 0.25, 0.25, 0.2764], ["Ga", 0.0, 0.5, 0.2764], ["In", 0.25, 0.75, 0.2764], ["Ga", 0.5, 0.0, 0.2764], ["In", 0.75, 0.25, 0.2764], ["Ga", 0.5, 0.5, 0.2764], ["In", 0.75, 0.75, 0.2764], ["As", 0.1151, 0.375, 0.2304], ["As", 0.385, 0.125, 0.2304], ["As", 0.1151, 0.875, 0.2304], ["As", 0.385, 0.625, 0.2304], ["As", 0.6151, 0.375, 0.2304], ["As", 0.885, 0.125, 0.2304], ["As", 0.6151, 0.875, 0.2304], ["As", 0.885, 0.625, 0.2304], ["Ga", 0.0, 0.25, 0.1843], ["In", 0.25, 0.0, 0.1843], ["Ga", 0.0, 0.75, 0.1843], ["In", 0.25, 0.5, 0.1843], ["Ga", 0.5, 0.25, 0.1843], ["In", 0.75, 0.0, 0.1843], ["Ga", 0.5, 0.75, 0.1843], ["In", 0.75, 0.5, 0.1843], ["As", 0.1151, 0.125, 0.1382], ["As", 0.385, 0.375, 0.1382], ["As", 0.1151, 0.625, 0.1382], ["As", 0.385, 0.875, 0.1382], ["As", 0.6151, 0.125, 0.1382], ["As", 0.885, 0.375, 0.1382], ["As", 0.6151, 0.625, 0.1382], ["As", 0.885, 0.875, 0.1382], ["Ga", 0.0032, 0.001, 0.0912], ["In", 0.2482, 0.2507, 0.0908], ["Ga", 0.0071, 0.4942, 0.0951], ["In", 0.2493, 0.752, 0.0907], ["Ga", 0.5024, 0.9952, 0.0924], ["In", 0.7563, 0.2417, 0.0905], ["Ga", 0.499, 0.5034, 0.0921], ["In", 0.7458, 0.7516, 0.092], ["As", 0.1243, 0.3907, 0.044], ["As", 0.3726, 0.1058, 0.0484], ["As", 0.1179, 0.8823, 0.0448], ["As", 0.3777, 0.6186, 0.0432], ["As", 0.6177, 0.3766, 0.0473], ["As", 0.8965, 0.1248, 0.038], ["As", 0.6137, 0.8727, 0.0416], ["As", 0.8963, 0.6236, 0.0531], ["Ga", 0.019, 0.2744, 0.9941], ["In", 0.2481, 0.9921, 0.9884], ["Ga", 0.005, 0.744, 0.0042], ["In", 0.2306, 0.5314, 0.9878], ["Ga", 0.4923, 0.2395, 0.0123], ["In", 0.7958, 0.9505, 0.9995], ["Ga", 0.4697, 0.7529, 0.9963], ["In", 0.7861, 0.4798, 0.01], ["O", 0.2955, 0.374, 0.7304], ["O", 0.3787, 0.7426, 0.8733], ["O", 0.749, 0.2807, 0.5234], ["O", 0.725, 0.9781, 0.9389], ["O", 0.025, 0.8904, 0.6534], ["Ti", 0.4637, 0.6411, 0.9025], ["O", 0.8846, 0.1834, 0.8871], ["O", 0.7965, 0.5715, 0.9542], ["O", 0.0685, 0.1497, 0.8239], ["O", 0.2031, 0.3286, 0.8103], ["O", 0.8882, 0.814, 0.9747], ["Ti", 0.3083, 0.7465, 0.5989], ["Ti", 0.3256, 0.2225, 0.5793], ["O", 0.4076, 0.0277, 0.6758], ["O", 0.8731, 0.3307, 0.6787], ["Ti", 0.0828, 0.7652, 0.7022], ["O", 0.2926, 0.5428, 0.7851], ["La", 0.9442, 0.314, 0.8287], ["O", 0.2399, 0.0552, 0.8581], ["Ti", 0.538, 0.3117, 0.6437], ["O", 0.5913, 0.1569, 0.9806], ["O", 0.3962, 0.62, 0.6157], ["O", 0.1042, 0.6018, 0.4857], ["O", 0.3328, 0.2724, 0.8931], ["O", 0.9699, 0.116, 0.5753], ["Ti", 0.996, 0.5977, 0.8555], ["O", 0.38, 0.3129, 0.9826], ["La", 0.2053, 0.7376, 0.7945], ["Ti", 0.1203, 0.6819, 0.5396], ["O", 0.6093, 0.1685, 0.8915], ["O", 0.5504, 0.9807, 0.602], ["O", 0.3075, 0.0658, 0.5939], ["La", 0.7687, 0.7498, 0.9164], ["La", 0.3863, 0.4781, 0.5608], ["O", 0.4757, 0.9841, 0.8753], ["O", 0.8942, 0.3578, 0.9686], ["O", 0.734, 0.832, 0.7026], ["O", 0.0456, 0.0607, 0.5022], ["O", 0.8321, 0.5776, 0.8758], ["O", 0.3915, 0.2543, 0.6368], ["Ti", 0.8686, 0.8983, 0.676], ["La", 0.718, 0.5912, 0.817], ["O", 0.0538, 0.8772, 0.8088], ["O", 0.9946, 0.4545, 0.8866], ["O", 0.8606, 0.6129, 0.7165], ["O", 0.7669, 0.0239, 0.5486], ["O", 0.2248, 0.1059, 0.7614], ["O", 0.4504, 0.4936, 0.8782], ["O", 0.2105, 0.831, 0.7229], ["O", 0.7217, 0.7428, 0.5218], ["Ti", 0.9177, 0.998, 0.5391], ["O", 0.0617, 0.6716, 0.6539], ["Ti", 0.8282, 0.4082, 0.5379], ["La", 0.0627, 0.2573, 0.5407], ["O", 0.6496, 0.2276, 0.6197], ["O", 0.9659, 0.844, 0.7249], ["O", 0.1219, 0.1951, 0.9598], ["La", 0.2077, 0.7661, 0.9193], ["O", 0.2518, 0.1821, 0.5224], ["O", 0.6999, 0.5732, 0.6616], ["La", 0.467, 0.5023, 0.7419], ["O", 0.7452, 0.265, 0.8219], ["Ti", 0.227, 0.1675, 0.8118], ["Ti", 0.2758, 0.2621, 0.947], ["Ti", 0.7151, 0.672, 0.7067], ["O", 0.5218, 0.6769, 0.686], ["O", 0.2524, 0.6219, 0.556], ["Ti", 0.9117, 0.8409, 0.8341], ["Ti", 0.4088, 0.9677, 0.6222], ["La", 0.2904, 0.19, 0.6971], ["O", 0.9277, 0.2259, 0.7577], ["O", 0.6384, 0.6324, 0.7529], ["O", 0.9014, 0.9587, 0.8699], ["O", 0.4525, 0.2738, 0.5567], ["O", 0.5535, 0.341, 0.6994], ["La", 0.5565, 0.3301, 0.8578], ["La", 0.7176, 0.2982, 0.7512], ["Ti", 0.7258, 0.9701, 0.7489], ["La", 0.8856, 0.5372, 0.6354], ["O", 0.9365, 0.8713, 0.5675], ["O", 0.1439, 0.9408, 0.9388], ["La", 0.2553, 0.4631, 0.875], ["O", 0.9659, 0.7459, 0.8789], ["O", 0.225, 0.3363, 0.5803], ["Ti", 0.6768, 0.5988, 0.5357], ["La", 0.5943, 0.1269, 0.547], ["O", 0.7609, 0.5143, 0.5763], ["La", 0.7184, 0.8529, 0.5887], ["O", 0.8338, 0.9542, 0.7901], ["O", 0.3923, 0.1799, 0.8257], ["O", 0.5496, 0.719, 0.9474], ["O", 0.5926, 0.6681, 0.8679], ["Ti", 0.1947, 0.4355, 0.7678], ["O", 0.3787, 0.8483, 0.5685], ["La", 0.2594, 0.972, 0.528], ["Ti", 0.9581, 0.559, 0.7613], ["O", 0.0562, 0.5002, 0.8078], ["Ti", 0.8505, 0.4652, 0.9177], ["O", 0.1714, 0.8063, 0.5054], ["O", 0.7604, 0.517, 0.4992], ["O", 0.15, 0.6374, 0.8628], ["O", 0.6269, 0.1183, 0.4747], ["La", 0.7456, 0.0787, 0.846], ["O", 0.6781, 0.1081, 0.7641], ["O", 0.7524, 0.7993, 0.8418], ["O", 0.5327, 0.4514, 0.6187], ["O", 0.1095, 0.6634, 0.9724], ["O", 0.8464, 0.0276, 0.7099], ["O", 0.4424, 0.0067, 0.5053], ["O", 0.3509, 0.8304, 0.6459], ["O", 0.5884, 0.901, 0.7625], ["Ti", 0.009, 0.7797, 0.6132], ["La", 0.5269, 0.9929, 0.9487], ["Ti", 0.5498, 0.6067, 0.6345], ["O", 0.5347, 0.5531, 0.5138], ["O", 0.3265, 0.6065, 0.9356], ["O", 0.8846, 0.9182, 0.4826], ["O", 0.3705, 0.8605, 0.9724], ["O", 0.9191, 0.6639, 0.8046], ["O", 0.3665, 0.4125, 0.4865], ["O", 0.8546, 0.7533, 0.6341], ["La", 0.5242, 0.8311, 0.8286], ["O", 0.8462, 0.4528, 0.7786], ["La", 0.0524, 0.0658, 0.8952], ["O", 0.9582, 0.3999, 0.5016], ["Ti", 0.991, 0.296, 0.7131], ["O", 0.09, 0.1976, 0.6901], ["Ti", 0.375, 0.1049, 0.8767], ["La", 0.0166, 0.0217, 0.7583], ["O", 0.1571, 0.7986, 0.5862], ["O", 0.204, 0.4039, 0.941], ["La", 0.4268, 0.8488, 0.7161], ["O", 0.0897, 0.6487, 0.7426], ["O", 0.0569, 0.4294, 0.7319], ["O", 0.6085, 0.6789, 0.5902], ["O", 0.5784, 0.4222, 0.7898], ["La", 0.8432, 0.1766, 0.6267], ["O", 0.8077, 0.9821, 0.6335], ["O", 0.3446, 0.0984, 0.9386], ["O", 0.7305, 0.3813, 0.9037], ["O", 0.9999, 0.6438, 0.5724], ["O", 0.3903, 0.7759, 0.7807], ["La", 0.7511, 0.2057, 0.9433], ["O", 0.9162, 0.354, 0.5838]]}, "structure_after_r2scan": {"lattice_angstrom": [[11.782, 0.0, 0.0], [0.0, 11.782, 0.0], [0.0, 0.0, 31.963]], "sites_fractional": [["Ga", 0.9918, 0.9986, 0.4539], ["In", 0.2887, 0.2659, 0.466], ["Ga", 0.0072, 0.4977, 0.4603], ["In", 0.2081, 0.7185, 0.4526], ["Ga", 0.5132, 0.0215, 0.4564], ["In", 0.7353, 0.242, 0.4598], ["Ga", 0.4811, 0.4925, 0.4627], ["In", 0.7825, 0.7874, 0.4632], ["As", 0.1234, 0.3654, 0.4182], ["As", 0.3869, 0.1332, 0.4121], ["As", 0.1095, 0.876, 0.4094], ["As", 0.3846, 0.6309, 0.4163], ["As", 0.6106, 0.3813, 0.4166], ["As", 0.8854, 0.1378, 0.413], ["As", 0.6161, 0.8722, 0.417], ["As", 0.8865, 0.6301, 0.4179], ["Ga", 0.0052, 0.2548, 0.3681], ["In", 0.252, 0.003, 0.3677], ["Ga", 0.9948, 0.7462, 0.3666], ["In", 0.2509, 0.4981, 0.3701], ["Ga", 0.5036, 0.2559, 0.3675], ["In", 0.749, 0.0008, 0.3698], ["Ga", 0.5023, 0.7526, 0.3688], ["In", 0.751, 0.5044, 0.3707], ["As", 0.1151, 0.125, 0.3225], ["As", 0.385, 0.375, 0.3225], ["As", 0.1151, 0.625, 0.3225], ["As", 0.385, 0.875, 0.3225], ["As", 0.6151, 0.125, 0.3225], ["As", 0.885, 0.375, 0.3225], ["As", 0.6151, 0.625, 0.3225], ["As", 0.885, 0.875, 0.3225], ["Ga", 0.0, 0.0, 0.2764], ["In", 0.25, 0.25, 0.2764], ["Ga", 0.0, 0.5, 0.2764], ["In", 0.25, 0.75, 0.2764], ["Ga", 0.5, 0.0, 0.2764], ["In", 0.75, 0.25, 0.2764], ["Ga", 0.5, 0.5, 0.2764], ["In", 0.75, 0.75, 0.2764], ["As", 0.1151, 0.375, 0.2304], ["As", 0.385, 0.125, 0.2304], ["As", 0.1151, 0.875, 0.2304], ["As", 0.385, 0.625, 0.2304], ["As", 0.6151, 0.375, 0.2304], ["As", 0.885, 0.125, 0.2304], ["As", 0.6151, 0.875, 0.2304], ["As", 0.885, 0.625, 0.2304], ["Ga", 0.0, 0.25, 0.1843], ["In", 0.25, 0.0, 0.1843], ["Ga", 0.0, 0.75, 0.1843], ["In", 0.25, 0.5, 0.1843], ["Ga", 0.5, 0.25, 0.1843], ["In", 0.75, 0.0, 0.1843], ["Ga", 0.5, 0.75, 0.1843], ["In", 0.75, 0.5, 0.1843], ["As", 0.1151, 0.125, 0.1382], ["As", 0.385, 0.375, 0.1382], ["As", 0.1151, 0.625, 0.1382], ["As", 0.385, 0.875, 0.1382], ["As", 0.6151, 0.125, 0.1382], ["As", 0.885, 0.375, 0.1382], ["As", 0.6151, 0.625, 0.1382], ["As", 0.885, 0.875, 0.1382], ["Ga", 0.0044, 0.9989, 0.091], ["In", 0.2497, 0.2491, 0.0911], ["Ga", 0.0082, 0.4929, 0.0951], ["In", 0.2514, 0.7497, 0.0904], ["Ga", 0.5026, 0.9941, 0.0922], ["In", 0.756, 0.241, 0.09], ["Ga", 0.5008, 0.5019, 0.0919], ["In", 0.7467, 0.7493, 0.0923], ["As", 0.1238, 0.3862, 0.0448], ["As", 0.3695, 0.1013, 0.0494], ["As", 0.118, 0.8793, 0.0451], ["As", 0.3776, 0.6129, 0.0438], ["As", 0.6185, 0.3753, 0.0466], ["As", 0.8955, 0.1187, 0.0387], ["As", 0.6108, 0.8665, 0.0429], ["As", 0.8957, 0.6209, 0.0539], ["Ga", 0.0209, 0.2642, 0.9957], ["In", 0.2451, 0.9903, 0.9874], ["Ga", 0.0037, 0.7393, 0.0048], ["In", 0.2304, 0.5223, 0.9884], ["Ga", 0.4923, 0.2337, 0.014], ["In", 0.7913, 0.9417, 0.0007], ["Ga", 0.4681, 0.748, 0.9968], ["In", 0.7935, 0.472, 0.0102], ["O", 0.2869, 0.3554, 0.734], ["O", 0.3735, 0.7334, 0.8749], ["O", 0.7448, 0.2806, 0.5246], ["O", 0.7217, 0.9685, 0.9403], ["O", 0.0191, 0.8839, 0.6556], ["Ti", 0.4612, 0.6331, 0.9037], ["O", 0.8834, 0.174, 0.8899], ["O", 0.8071, 0.5656, 0.9545], ["O", 0.0604, 0.133, 0.8239], ["O", 0.1877, 0.3152, 0.8131], ["O", 0.8852, 0.8077, 0.976], ["Ti", 0.3011, 0.7441, 0.6002], ["Ti", 0.3211, 0.223, 0.5807], ["O", 0.4009, 0.0204, 0.6769], ["O", 0.8651, 0.3174, 0.679], ["Ti", 0.0766, 0.7565, 0.7032], ["O", 0.2849, 0.5257, 0.7885], ["La", 0.9442, 0.3032, 0.829], ["O", 0.2354, 0.0516, 0.8601], ["Ti", 0.5313, 0.3101, 0.6451], ["O", 0.5908, 0.1466, 0.9838], ["O", 0.395, 0.6215, 0.6162], ["O", 0.1018, 0.6017, 0.4864], ["O", 0.3389, 0.2672, 0.8942], ["O", 0.9713, 0.1158, 0.5768], ["Ti", 0.9912, 0.5845, 0.8555], ["O", 0.3805, 0.3081, 0.984], ["La", 0.1978, 0.7231, 0.7947], ["Ti", 0.1148, 0.6807, 0.5408], ["O", 0.6054, 0.158, 0.894], ["O", 0.544, 0.9769, 0.6023], ["O", 0.3042, 0.0653, 0.5954], ["La", 0.7644, 0.7413, 0.9164], ["La", 0.3843, 0.4785, 0.5611], ["O", 0.4716, 0.9785, 0.8746], ["O", 0.895, 0.349, 0.9711], ["O", 0.7341, 0.8238, 0.7064], ["O", 0.0463, 0.0594, 0.5036], ["O", 0.8235, 0.5559, 0.8736], ["O", 0.3854, 0.2515, 0.6388], ["Ti", 0.8631, 0.891, 0.6777], ["La", 0.7145, 0.5895, 0.8147], ["O", 0.0506, 0.8651, 0.8122], ["O", 0.9933, 0.4443, 0.888], ["O", 0.85, 0.6039, 0.7181], ["O", 0.767, 0.0318, 0.5527], ["O", 0.2191, 0.0906, 0.7621], ["O", 0.4446, 0.4864, 0.8803], ["O", 0.2013, 0.8243, 0.7251], ["O", 0.7218, 0.7442, 0.5214], ["Ti", 0.9164, 0.9997, 0.5406], ["O", 0.0518, 0.6636, 0.6541], ["Ti", 0.8241, 0.4092, 0.5373], ["La", 0.0608, 0.2617, 0.5427], ["O", 0.6402, 0.2242, 0.6201], ["O", 0.9607, 0.8317, 0.7269], ["O", 0.1266, 0.1829, 0.9632], ["La", 0.205, 0.7552, 0.9204], ["O", 0.2486, 0.1846, 0.5238], ["O", 0.6954, 0.5653, 0.6604], ["La", 0.4577, 0.4811, 0.7465], ["O", 0.744, 0.2589, 0.8255], ["Ti", 0.221, 0.1549, 0.8124], ["Ti", 0.2781, 0.2555, 0.9479], ["Ti", 0.7006, 0.6665, 0.7054], ["O", 0.5377, 0.699, 0.6803], ["O", 0.2443, 0.6175, 0.5584], ["Ti", 0.907, 0.8297, 0.8351], ["Ti", 0.4025, 0.9619, 0.6223], ["La", 0.2803, 0.1756, 0.6967], ["O", 0.9207, 0.2156, 0.7587], ["O", 0.622, 0.6178, 0.7504], ["O", 0.8941, 0.9433, 0.8731], ["O", 0.4484, 0.2748, 0.5587], ["O", 0.5492, 0.3354, 0.7012], ["La", 0.5624, 0.3281, 0.8628], ["La", 0.7129, 0.2879, 0.7538], ["Ti", 0.7236, 0.9611, 0.7515], ["La", 0.8818, 0.5315, 0.6344], ["O", 0.9314, 0.8728, 0.5693], ["O", 0.1404, 0.9301, 0.9395], ["La", 0.2518, 0.4538, 0.8747], ["O", 0.9542, 0.7297, 0.88], ["O", 0.2224, 0.3384, 0.5822], ["Ti", 0.6749, 0.5997, 0.5341], ["La", 0.5874, 0.1258, 0.5484], ["O", 0.7564, 0.5145, 0.5751], ["La", 0.7164, 0.8527, 0.5888], ["O", 0.8313, 0.9428, 0.7928], ["O", 0.3828, 0.173, 0.8248], ["O", 0.5494, 0.7126, 0.9484], ["O", 0.5875, 0.6584, 0.8684], ["Ti", 0.1846, 0.4208, 0.7699], ["O", 0.3702, 0.8493, 0.5706], ["La", 0.2543, 0.9739, 0.5283], ["Ti", 0.9488, 0.5502, 0.7599], ["O", 0.0508, 0.4913, 0.8088], ["Ti", 0.8485, 0.4553, 0.9179], ["O", 0.1698, 0.8049, 0.5071], ["O", 0.7582, 0.5154, 0.4979], ["O", 0.1438, 0.6282, 0.8641], ["O", 0.6255, 0.1151, 0.4764], ["La", 0.7419, 0.0696, 0.8481], ["O", 0.6762, 0.0983, 0.7688], ["O", 0.7455, 0.7881, 0.8423], ["O", 0.5241, 0.4494, 0.6203], ["O", 0.1099, 0.6571, 0.975], ["O", 0.8426, 0.0178, 0.7137], ["O", 0.4376, 0.0076, 0.506], ["O", 0.3383, 0.8268, 0.6475], ["O", 0.5839, 0.8921, 0.7643], ["Ti", 0.0024, 0.7753, 0.6145], ["La", 0.5246, 0.9871, 0.9478], ["Ti", 0.5506, 0.6079, 0.6329], ["O", 0.5317, 0.554, 0.5134], ["O", 0.3264, 0.6002, 0.9386], ["O", 0.881, 0.9224, 0.484], ["O", 0.3708, 0.8574, 0.974], ["O", 0.9147, 0.6549, 0.8045], ["O", 0.3643, 0.412, 0.4871], ["O", 0.8465, 0.7516, 0.635], ["La", 0.5157, 0.8215, 0.8294], ["O", 0.8408, 0.443, 0.7793], ["La", 0.0467, 0.0523, 0.8956], ["O", 0.9572, 0.4002, 0.5021], ["Ti", 0.9824, 0.2835, 0.7135], ["O", 0.0805, 0.1824, 0.692], ["Ti", 0.3733, 0.1024, 0.8764], ["La", 0.0142, 0.0107, 0.7595], ["O", 0.1491, 0.7952, 0.5877], ["O", 0.2023, 0.3941, 0.9416], ["La", 0.4215, 0.8437, 0.717], ["O", 0.0854, 0.6352, 0.7419], ["O", 0.0489, 0.4161, 0.7333], ["O", 0.6073, 0.6774, 0.5879], ["O", 0.5741, 0.4112, 0.7932], ["La", 0.8335, 0.1731, 0.6246], ["O", 0.7984, 0.9789, 0.6373], ["O", 0.3425, 0.093, 0.9393], ["O", 0.7213, 0.3717, 0.911], ["O", 0.992, 0.642, 0.5726], ["O", 0.3842, 0.7632, 0.7809], ["La", 0.751, 0.1966, 0.9461], ["O", 0.9122, 0.3567, 0.5844]]}, "definitions": "The barrier for holes is the channel's valence edge less the insulator's, and that for electrons is the insulator's conduction edge less the channel's. By our own rule, the glass's valence edge passes over one filled level for every 20 anions, which in oxides usually puts it 0.2 to 0.7 eV under the highest, and with nitrogen can put it further. Its conduction edge passes over up to as many empty levels that are spread over fewer than ten atoms.", "run_times": ["r²SCAN and HSE06 on the channel's crystal in our DFT code (8 atoms): 279 s on 16 vCPUs (AMD EPYC).", "melt, quench and vibrations of the glass with PET-MAD, 6 runs (99 atoms): 1,944 to 2,293 s each on 4 vCPUs (AMD EPYC).", "r²SCAN relaxation of the glass in our DFT code, 6 runs (99 atoms): 175 to 718 s each on 16 vCPUs (AMD EPYC, Intel Xeon).", "levels of the glass in our DFT code, once with HSE06 and twice with dielectric-dependent PBE0, 6 runs (99 atoms): 275 to 429 s each on 16 vCPUs (AMD EPYC, Intel Xeon).", "melt and quench of the insulator on the channel with PET-MAD, 10 runs (232 atoms): 532 to 1,101 s each on 16 vCPUs (AMD EPYC, Intel Xeon).", "r²SCAN relaxation of the stack in our DFT code, 10 runs (232 atoms): 402 to 1,232 s each on 16 vCPUs (AMD EPYC, Intel Xeon)."]}